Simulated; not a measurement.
{"formula": "LaAg3Al2", "space_group": "P6/mmm", "property": "surface energy and work function", "of": {"face": "(0 0 0 1)", "terminations": ["3 Ag, with LaAl2 at 2.12 Å beneath it as cut", "LaAl2, with 3 Ag at 2.12 Å beneath it as cut"]}, "method": {"name": "r²SCAN on a slab", "program": "dft", "known_error": "In our r²SCAN tests, work functions were 0.2 eV too low on average and up to 0.7 (37 faces of 16 crystals), and five elements' mean surface energies within 21% of measurement; compounds' are untested."}, "notes": ["The surface stress is rough: in our test on one face of a metal, it went from 0.8 to 1.9 N/m with the mesh and the thickness.", "The cut breaks 20.9 Ag–Al (2.69 Å), 20.9 La–Ag (3.57 Å) and 3.5 La–La (4.24 Å) bonds per nm², for the two new faces together.", "The slab's two sides differ, so its energy and stress are their means, and any pair of numbers is in the order of the terminations.", "The slab is bare and stoichiometric. A learned potential (PET-OMat) chose its cut and starting positions, from which r²SCAN relaxed it, with its middle held. A reconstruction may have been missed, and no other thickness was tried.", "The remaining notes are on the crystal's structure and ground state.", "A real form can lie above another if it is made at high pressure or temperature. DFT can also misrank two forms, as r²SCAN puts rutile above anatase, and hcp Co above bcc."], "structure": {"cell": {"a": 5.754, "c": 4.239}, "sites": [["La", "1a", 0, 0, 0], ["Ag", "3g", 0.5, 0, 0.5], ["Al", "2c", "1/3", "2/3", 0]], "relaxed_in": "r²SCAN", "starting_structure": "a calculated one from the Materials Project", "slab": {"atoms": 24, "thickness_A": 17.0, "surface_cell": {"a": 5.75, "b": 5.75, "gamma": 120.0}}}, "values": {"mean_surface_energy_J_per_m2": 1.14, "work_function_eV": [4.37, 3.48], "mean_tensile_surface_stress_averaged_over_directions_N_per_m": 1.4, "outer_atoms_move_out_from_slab_middle_A": [{"Ag": -0.08}, {"La": 0.16, "Al": -0.02}]}, "ground_state": {"method": "r²SCAN", "program": "dft", "energy_above_hull_meV_per_atom": 85, "magnetic_order": "none"}, "notes_on_the_results": {"notes": ["Another cut of this face gives 1.24 J/m².", "The remaining notes are on the crystal's structure and ground state.", "The crystal lies 85 meV per atom above another structure of this formula, one from the Materials Project in space group Cmmm."]}, "run_times": {"this_property": ["The learned potential PET-OMat, first guess at the structure, which DFT may not use (6 atoms): 10 s on 4 vCPUs (AMD EPYC).", "The learned potential PET-OMat, screening and relaxations of candidate slabs, 3 runs (at most 112 atoms): from 31 s (1 face) to 4.1 min (12 faces) on 16 vCPUs, summing to 5.4 min.", "r²SCAN relaxation in a fixed cell, 7 runs (cell with vacuum): from 20 s (24 atoms, 49 k-points, 6 steps) to 2.8 min (60 atoms, 18 k-points, 5 steps) on 16 vCPUs (AMD EPYC), summing to 8.9 min.", "r²SCAN single point, 10 runs: from 17 s (24 atoms, 100 k-points, cell with vacuum) to 2.2 min (60 atoms, 32 k-points, cell with vacuum) on 16 vCPUs (AMD EPYC), summing to 9.3 min.", "r²SCAN single point, 3 runs (6 atoms): from 17 s (1,600 k-points) to 47 s (1,792 k-points) on 4 vCPUs (AMD EPYC), summing to 1.8 min.", "Together these used 6.4 vCPU-hours.", "These runs were for 7 cuts of its faces together."]}}